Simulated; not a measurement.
{"formula": "GaBO3", "space_group": "R-3c", "property": "relaxed structure and ground state", "method": {"name": "BLYP", "program": "dft", "in_general": "The crystal is relaxed with density functional theory in a plane-wave PAW code, using BLYP, a GGA functional, with spin. DFT starts from a learned potential's guess (PET-MAD or PET-OMat) where that lies near the starting structure, and from the starting structure too where the guess goes far. A few collinear magnetic orders are tried wherever a moment survives, and the relaxation keeps the starting symmetry unless such an order lowers it. All this is at 0 K, for perfectly ordered crystals, without zero-point energy, spin–orbit coupling, a Hubbard U or long-range dispersion forces."}, "structure": {"cell": {"a": 4.659, "c": 14.608}, "sites": [["Ga", "6b", 0, 0, 0], ["B", "6a", 0, 0, 0.25], ["O", "18e", 0.2978, 0, 0.25]], "relaxed_in": "BLYP", "starting_structure": "a measured one from the Crystallography Open Database", "before_relaxation": {"space_group": "R-3c", "cell": {"a": 4.566, "c": 14.176}, "sites": [["Ga", "6b", 0, 0, 0], ["B", "6a", 0, 0, 0.25], ["O", "18e", 0.302, 0, 0.25]]}}, "values": {"volume_Å3_per_atom": 9.15, "density_g_per_cm3": 4.66, "formation_energy_eV_per_atom": -2.138, "band_gap_eV": 3.53, "least_direct_gap_eV": 3.53, "magnetic_order": "none"}, "measured": ["Measured at 100 K: a = 4.566 Å and c = 14.176 Å (Wang et al., Crystals, 2015; COD 1520321). The relaxed volume is 7.3% larger. In the measured cell, the relaxed fractional coordinates put every atom within 0.02 Å of its measured place."], "notes_on_the_results": {"notes": ["Relaxed GaBO₃: space group R-3c, 10 atoms in the primitive cell, 9.15 Å³ per atom, 4.66 g/cm³", "Neighbours: Ga has 6 O at 2.04 Å [GaO₆ octahedron]. B has 3 O at 1.39 Å. O has 1 B at 1.39 Å and 2 Ga at 2.04 Å. The shortest Ga–Ga distance is 3.63 Å.", "Formation energy: −2.138 eV per atom, from α-Ga (space group Cmce), α-rhombohedral B (space group R-3m) and O₂ molecules.", "Magnetism: no moments survive from a start with parallel spins.", "Band gap (BLYP): 3.53 eV, direct, at Γ."]}, "run_times": {"this_calculation": ["BLYP single point, 2 runs (10 atoms): 7 s (100 k-points, spin-polarised) and 9 s (448 k-points) on 4 vCPUs (Intel Xeon).", "BLYP relaxation (10 atoms, 100 k-points, 6 steps): 9 s on 4 vCPUs (Intel Xeon).", "BLYP single point with band energies, 2 runs (10 atoms, 100 k-points): 6 s (bands at 14 k-points) and 9 s (bands at 90 k-points) on 4 vCPUs (Intel Xeon).", "Together these used 2.7 vCPU-minutes."]}}